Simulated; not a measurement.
{"formula": "HgCd2S3", "space_group": "Cmc2_1", "property": "point defect", "of": {"defect": "Fe on Cd's site"}, "method": {"name": "HSE06 supercell at one k-point, with the atoms held where r²SCAN+rVV10 left them after a search in PBEsol, and corrected for its size", "program": "VASP 6.6.1, with our DFT code for the band gap and the permittivities, and pydefect 0.10.1 for the correction", "known_error": "Twelve levels of V to Ni in five semiconductors, none an oxide or halide, lay 0.2 eV too near the valence band on average and up to 0.75."}, "notes": ["Charges from +4 to −2 were calculated, in a supercell of 48 atoms whose images lie 9.9 Å apart. There, at one mean-value k-point, away from Γ, VASP relaxed 36 defect structures with PBEsol, and then, with r²SCAN+rVV10, the best at each charge that the defect held. A relaxation stops, often at its first step in the second functional, once it is predicted to gain under 4 meV more in the first or 8 meV in the second, and that gain is counted. One that runs out of steps may have up to 50 meV left. The size correction (after Kumagai and Oba) uses a static permittivity of 11.0 to 12.2 by axis.", "Where Fe has a partly filled d or f shell, its levels are less sure, since its structures and spins come from semilocal functionals, and a hybrid too can misplace such a shell.", "An electron that might trap itself beside it wasn't sought. Only the nearest neighbours are listed, so longer bonds may be left out.", "The remaining notes are on the crystal's structure and ground state.", "Without spin–orbit coupling, a narrow gap in r²SCAN+rVV10 of a compound of Sb, Te, Hg or Tl can be too wide as well as too narrow."], "values": {"host_band_gap_eV": 1.61, "stable_charges": [1, 0], "transition_levels": [{"charges": "+1/0", "above_valence_band_eV": 0.66, "below_conduction_band_eV": 0.95}]}, "structure": {"cell": {"a": 12.447, "b": 7.189, "c": 6.767}, "sites": [["Hg", "4a", 0, 0.1678, 0], ["Cd", "8b", 0.1669, 0.3331, 0.4997], ["S", "4a", 0, 0.1683, 0.6216], ["S", "8b", 0.1679, 0.3351, 0.125]], "relaxed_in": "r²SCAN+rVV10", "starting_structure": "a calculated one from the Alexandria database"}, "ground_state": {"method": "r²SCAN+rVV10", "program": "our DFT code", "energy_above_hull_meV_per_atom": 17, "magnetic_order": "none"}, "notes_on_the_results": {"notes": ["VASP then ran HSE06 on three of the defect's structures and on the perfect cell, with the atoms held. Those are the states that were stable in r²SCAN or might become so, with any other spin that lay lowest in PBEsol but that neither of the two could hold, and the hybrid hasn't tested any other charge. The valence-band top is the perfect cell's highest level, moved by r²SCAN's step from its k-point to the true top, and the gap of 1.6 eV is HSE06's by our DFT code. These values leave out spin–orbit coupling, which narrows the ground state's gap by 0.02 eV.", "As the Fermi level rises through the gap, the defect's charge goes from +1 to 0. (+1/0) lies 0.66 eV above the valence-band top and 0.95 eV below the conduction-band bottom. No negative state was found to be stable in the gap.", "Counting from the valence-band top, the study from r²SCAN+rVV10's energies, in the same gap, has (+1/0) at 1.06 eV.", "At a charge of 0, with four unpaired electrons and 95% of the atoms' spin on one Fe, it has 4 S at 2.34 Å, where Cd had 4 S at 2.53 Å. At a charge of +1, with five unpaired electrons and 86% of the atoms' spin on one Fe, it has 4 S at 2.29 Å, where Cd had 4 S at 2.53 Å.", "In HSE06 some of the charge is in a band at a charge of +2, so that state is left out."]}, "run_times": {"this_property": ["Our DFT code, r²SCAN single point, 2 runs (12 atoms): 9 s (36 k-points) and 24 s (128 k-points) on 4 vCPUs (AMD EPYC).", "Our DFT code, r²SCAN single point with band energies, 2 runs (12 atoms, 36 k-points): 11 s (bands at 4 k-points) and 29 s (bands at 55 k-points) on 4 vCPUs (AMD EPYC).", "Our DFT code, HSE06 single point (12 atoms, 64 k-points): 2.5 min on 16 vCPUs (Intel Xeon).", "Our DFT code, r²SCAN single point with band energies (12 atoms, 64 k-points, bands at 4 k-points): 25 s on 4 vCPUs (Intel Xeon).", "Our DFT code, r²SCAN DFPT Γ-point phonons, permittivity and Born charges with their ground state (12 atoms, 96 k-points, 336-point k-mesh for the density and further k-points of its own for the field's response): 4.8 min on 16 vCPUs (Intel Xeon).", "pydefect, finite-size charge corrections, 43 runs: 2 to 3 s each on 4 vCPUs, summing to 97 s.", "Its runs, timed or not, include those on the perfect crystal, and the semilocal search for the defect's structures."]}}